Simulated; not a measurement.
{"film": "amorphous In–Ga–Zn oxide (In:Ga:Zn = 4:2:3)", "defect": "one added H", "method": "Plane-wave PAW DFT in VASP 6.6.1, with the potentials In_d, Ga_d_GW, Zn, O and H, at 450 eV, in a periodic amorphous cell of about 72 metal atoms, made self-consistent at the one k-point (¼, ¼, ¼). Each run begins with a rough one in PBEsol, which in a charged cell gives a BRMIX warning, as it starts from neutral atoms. Every run is a single point at a structure that r²SCAN relaxed in our DFT code, in a cell that a learned potential had quenched. A defect's structure is a minimum from a search about one site. It needn't be the lowest there, nor its charge the stable one. The cell has one defect for about 100 O, and a uniform background cancels any charge. Its O are matched to the perfect film's by the least movement, which also names any vacant site, and a distance from the defect is from the nearest of that site and its H. The O K edge is the absorption of X-rays by one O's 1s electron, in the dipole approximation, as the mean of three polarisations. The cell is made self-consistent, without spin, with a whole 1s electron or half of one taken from that O and from the cell, in the meta-GGA r²SCAN or LAK. With that density held, the empty levels are found at four special k-points. A line's energy is its level, plus the cost in total energy of the whole hole in the same functional, plus one constant for each method, which puts crystalline ZnO's highest peak at 537.6 eV, the median of seven published spectra, which span 1.1 eV. Lines are Gaussians, 1 eV wide at half height, and there are no vibrations or excitations of a second electron. Everything is for 528 to 548 eV. The edge is where the cross-section first reaches 0.25 Mb, the mean energy is weighted by it, and a peak is a maximum that stands out by 3% of the highest. An initial-state shift is the depth of r²SCAN's 1s level with no hole, less the mean in the perfect cell. For that, the levels of the half of the atoms that lie furthest from the defect are aligned with the perfect cell's. The O is the hydroxyl's, or at a vacancy the one within 4 Å whose level the vacancy changes most, up or down. It's compared with the O at the same site of the perfect film. A film's spectrum would be the mean over all its O. The initial-state shifts aren't corrected for the charged defect's periodic images or background. In, Ga and Zn count as bonded to O within 2.65, 2.35 and 2.5 Å, and to H within 2.45, 2.2 and 2.25, and H to O within 1.3.", "film's_making": "The film is modelled by 6 cubic, periodic and stoichiometric cells of 168 atoms, with no surface and no hydrogen of their own. A learned potential cooled each from a melt, at 10 K/ps from 1,900 to 700 K, at no pressure. 2 more of this film's cells were dropped for beginning to crystallise. r²SCAN relaxed the cells to zero pressure, though a cube keeps a shear stress of about 1 GPa, and aged them: it put a vacancy (neutral, and +2) or a proton at each O, or a hydride beside each metal atom, relaxed, undid that and relaxed again, and kept any form that was over 0.04 eV lower with no O–O or metal–metal bond. A wider search can still find lower ones. A sputtered or ALD film isn't made so, and its structure may differ.", "known_errors": "At three sites in r²SCAN with a whole hole, a 3×3×3 mesh in place of the four k-points changed the cross-section by 1% on average, and moved the edge and peaks by at most 0.1 eV, though a faint peak can come or go. No larger cell was tried, and no second code has repeated a spectrum.", "lab_check": "Six measured peaks of crystalline β-Ga₂O₃, In₂O₃ and Mg(OH)₂ were compared with our nearest ones. On the scale that we had fixed beforehand, from the highest peaks of ZnO and MgO, r²SCAN's with a whole hole were 1.0 eV off on average, or 30% of the peaks' spacing, which misses our bar of 15%. That matched different peaks of MgO, so after seeing the spectra we set the scale here on ZnO alone. On it the miss is 0.5 eV (15%) with a whole hole in either functional, which is no fresh test. Half a hole does as well on the oxides, but gives no separate first peak in the hydroxide. The heights weren't checked, and we found no measured spectrum of a film like these or of a defect.", "series": "O K edges: added H atoms in amorphous In–Ga–Zn oxide (In:Ga:Zn = 4:2:3)", "cell": {"name": "cell 4, site 132", "atoms_with_no_defect": "In32 Ga16 Zn24 O96", "side_Å": 12.96, "film's_density_g/cm³": 6.04}, "charge": "+1", "hydrogen_is": "a hydroxyl", "atoms_within_4_Å_of_the_defect_or_described_below,_by_their_numbers_in_this_cell,_xyz_in_Å": "H 168: 0.00 0.00 0.00; O 153: -0.30 0.71 -0.59; O 91: 0.33 -1.71 1.09; Zn 53: -0.78 2.10 0.79; In 9: 0.71 -2.22 -0.88; Zn 67: 1.09 0.92 -2.06; In 6: 1.17 -0.22 2.30; In 8: -2.51 -0.33 -0.70; O 79: -1.22 -1.78 -1.55; O 132: -0.60 0.99 2.44; O 145: 2.75 0.01 0.89; O 90: 1.58 -0.95 -2.35; O 92: -2.84 1.23 0.68; O 118: 1.39 2.84 0.73; O 147: -2.56 -1.56 1.29; In 24: -2.54 0.12 2.56; In 1: -1.21 -3.01 1.89; In 2: 3.23 1.96 0.37; O 164: 2.80 1.83 -1.85; O 128: -0.10 1.80 -3.38; O 102: -2.97 0.78 -2.45", "O": "atom 153", "is": "a hydroxyl's O", "neighbours_(and_how_many_O_each_metal_has)": "Zn at 2.02 Å (5 O), Zn at 2.03 Å (4 O), In at 2.45 Å (6 O); H at 0.973 Å", "from_the_defect_Å": 0.97, "in_the_perfect_film": "Zn at 1.95 Å (4 O), Zn at 1.97 Å (5 O), In at 2.29 Å (6 O), In at 2.52 Å (5 O)", "moved_from_there_Å": 0.24, "initial-state_shift_in_r²SCAN_eV": 0.89, "of_which_the_change_from_the_perfect_film_eV": 1.42, "absorption_in_the_perfect_film": {"cross-section_in_Mb_at_every_0.5_eV_from_528_eV": {"r²SCAN, whole hole": "0.00 0.00 0.00 0.00 0.02 0.06 0.15 0.29 0.48 0.64 0.74 0.85 0.86 0.71 0.68 0.83 0.90 0.87 0.83 0.78 0.74 0.69 0.64 0.57 0.47 0.41 0.39 0.39 0.37 0.35 0.34 0.35 0.36 0.35 0.33 0.33 0.30 0.28 0.27 0.28 0.30", "r²SCAN, half a hole": "0.00 0.00 0.00 0.02 0.07 0.13 0.22 0.35 0.49 0.61 0.76 0.86 0.80 0.71 0.77 0.91 1.00 1.04 1.02 0.98 0.95 0.94 0.88 0.72 0.59 0.52 0.50 0.49 0.47 0.45 0.44 0.44 0.43 0.41 0.40 0.37 0.33 0.31 0.30 0.31 0.34", "LAK, whole hole": "0.00 0.00 0.00 0.00 0.02 0.07 0.16 0.31 0.50 0.65 0.74 0.85 0.85 0.71 0.68 0.81 0.84 0.81 0.80 0.75 0.70 0.66 0.62 0.55 0.45 0.40 0.37 0.37 0.36 0.34 0.34 0.35 0.35 0.34 0.32 0.32 0.30 0.28 0.27 0.27 0.29"}, "peaks_in_eV_(and_Mb)": {"r²SCAN, whole hole": "533.7 (0.88), 535.9 (0.90)", "r²SCAN, half a hole": "533.5 (0.87), 536.5 (1.04)", "LAK, whole hole": "533.7 (0.87), 535.8 (0.85)"}, "edge_eV": {"r²SCAN, whole hole": 531.37, "r²SCAN, half a hole": 531.11, "LAK, whole hole": 531.32}, "mean_energy_eV": {"r²SCAN, whole hole": 538.1, "r²SCAN, half a hole": 538.26, "LAK, whole hole": 538.05}}, "absorption_with_the_defect": {"cross-section_in_Mb_at_every_0.5_eV_from_528_eV": {"r²SCAN, whole hole": "0.00 0.00 0.00 0.00 0.00 0.00 0.00 0.01 0.03 0.09 0.19 0.32 0.47 0.66 0.85 1.05 1.18 1.11 1.10 1.35 1.36 1.03 0.77 0.65 0.62 0.61 0.57 0.52 0.47 0.41 0.39 0.40 0.41 0.40 0.41 0.42 0.40 0.37 0.35 0.34 0.32", "r²SCAN, half a hole": "0.00 0.00 0.00 0.00 0.00 0.00 0.00 0.01 0.04 0.09 0.16 0.23 0.32 0.42 0.55 0.75 0.87 0.82 0.92 1.34 1.58 1.44 1.17 0.99 0.94 0.89 0.83 0.75 0.62 0.54 0.54 0.55 0.53 0.53 0.54 0.51 0.48 0.45 0.44 0.41 0.36", "LAK, whole hole": "0.00 0.00 0.00 0.00 0.00 0.00 0.00 0.00 0.03 0.09 0.19 0.32 0.46 0.65 0.85 1.05 1.19 1.16 1.09 1.25 1.32 1.05 0.78 0.65 0.60 0.58 0.55 0.51 0.47 0.41 0.38 0.38 0.40 0.40 0.41 0.43 0.40 0.37 0.35 0.34 0.31"}, "peaks_in_eV_(and_Mb)": {"r²SCAN, whole hole": "536.1 (1.18), 537.7 (1.42)", "r²SCAN, half a hole": "536.0 (0.87), 538.0 (1.58)", "LAK, whole hole": "536.1 (1.20), 537.8 (1.34), 545.4 (0.43)"}, "edge_eV": {"r²SCAN, whole hole": 533.22, "r²SCAN, half a hole": 533.61, "LAK, whole hole": 533.25}, "mean_energy_eV": {"r²SCAN, whole hole": 539.22, "r²SCAN, half a hole": 539.93, "LAK, whole hole": 539.21}}, "change_from_the_perfect_film_eV": {"edge": {"r²SCAN, whole hole": 1.85, "r²SCAN, half a hole": 2.49, "LAK, whole hole": 1.93}, "mean energy": {"r²SCAN, whole hole": 1.12, "r²SCAN, half a hole": 1.68, "LAK, whole hole": 1.15}}, "run_times": ["r²SCAN ground state, with core levels and field gradients, in VASP, 2 runs (168 to 169 atoms): 431 to 578 s each on 16 vCPUs (AMD EPYC).", "r²SCAN single point with a core hole, and its absorption at that density, in VASP, 2 runs (168 to 169 atoms): 1,820 to 2,149 s each on 16 vCPUs (AMD EPYC, Intel Xeon).", "r²SCAN single point with half a core hole, and its absorption at that density, in VASP, 2 runs (168 to 169 atoms): 1,461 to 2,300 s each on 16 vCPUs (AMD EPYC, Intel Xeon).", "LAK single point with a core hole, and its absorption at that density, in VASP, 2 runs (168 to 169 atoms): 2,422 to 2,671 s each on 16 vCPUs (AMD EPYC).", "LAK ground state, with core levels and field gradients, in VASP, 2 runs (168 to 169 atoms): 510 to 950 s each on 16 vCPUs (AMD EPYC, Intel Xeon)."]}